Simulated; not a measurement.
{"formula": "Ag2CdO4", "space_group": "I4_1/a", "property": "relaxed structure and formation energy", "method": {"name": "r²SCAN", "program": "dft", "known_error": "On oxides and halides in our tests, it missed measured formation enthalpies by 0.07 eV per atom and volumes by 1% on average. Its competing phases and elements may have used any of our builds. Put on one zero, their energies agreed within 0.13 meV per atom in nine of ten, but about one magnetic run in fifty ended in another state."}, "notes": ["A learned potential took the relaxation's first steps, and DFT finished it. No distortion of lower symmetry was looked for, except any that an order of spins or orbitals brings, so the crystal may be unstable against one.", "The hull is built from a list of measured and predicted phases of these elements, in the same method. Most of those were relaxed by a learned potential and then loosely by DFT, which in a few left the potential's cell as it was.", "In our tests the cohesive energies of 22 transition metals missed by 0.4 eV per atom on average, and a compound carries its elements' errors in proportion.", "The formation energy is relative to fcc Ag, hcp Cd and O₂ molecules.", "The gap of an oxide of Zn, Cd, In or tetravalent Sn in r²SCAN is often half the real one."], "structure": {"origin_choice": 2, "cell": {"a": 5.874, "c": 10.033}, "sites": [["Ag", "8c", 0, 0, 0], ["Cd", "4b", 0, 0.25, 0.625], ["O", "16f", 0.1541, 0.0503, 0.8245]], "relaxed_in": "r²SCAN", "before_relaxation": {"source": "a guess, made by putting other elements into another crystal's structure, and relaxing or resizing it with learned potentials", "space_group": "I4_1/a", "origin_choice": 2, "cell": {"a": 5.861, "c": 10.08}, "sites": [["Ag", "8c", 0, 0, 0], ["Cd", "4b", 0, 0.25, 0.625], ["O", "16f", 0.1558, 0.05, 0.8256]]}}, "values": {"formation_energy_eV_per_atom": -0.468, "energy_above_hull_meV_per_atom": 0, "cohesive_energy_eV_per_atom": 3.06, "band_gap_eV": 1.11, "gap_is_direct": false, "least_direct_gap_eV": 1.13, "density_g_per_cm3": 7.52, "volume_Å3_per_atom": 12.36, "magnetic_order": "none", "dimensions_of_bonding": 3, "is_polar": false, "nearest_neighbours_Å": {"Ag–O": 2.0, "Cd–O": 2.4}, "neighbours": {"Ag": "4 O at 2.00 Å and 2 Ag at 2.94 Å [AgO₄ square, angles 84 to 96°]", "Cd": "8 O (4 at 2.40 and 4 at 2.49 Å) [distorted CdO₈ triangular dodecahedron]", "O": "2 Ag at 2.00 Å (109° apart) and 2 Cd at 2.40 and 2.49 Å"}, "shortest_distances_of_other_pairs_Å": {"Ag–Cd": 3.51, "Cd–Cd": 3.86}, "lowest_mixture_of_other_formulas": [{"formula": "AgO", "space_group": "P2_1/c", "share_of_atoms": 0.571, "formation_energy_eV_per_atom": -0.156, "structure_is_from": "the Materials Project"}, {"formula": "CdO", "space_group": "Fm-3m", "share_of_atoms": 0.286, "formation_energy_eV_per_atom": -1.257, "structure_is_from": "the Materials Project"}, {"formula": "O2", "space_group": "C2/m", "share_of_atoms": 0.143, "formation_energy_eV_per_atom": -0.028, "structure_is_from": "the Materials Project"}], "energy_above_that_mixture_meV_per_atom": -16}, "notes_on_the_results": {"notes": ["Through its 4 O, Ag shares edges with 2 Cd, and corners with 4 Ag (Ag–O–Ag 109°) and 4 Cd. Through its 8 O, Cd shares edges with 4 Ag and 4 Cd, and corners with 8 Ag.", "Learned potentials relaxed some other structures of this formula and put them higher, and DFT didn't calculate them. The nearest are in space groups I4_1/amd and Fddd, and are estimated to lie about 105 and 150 meV per atom higher.", "The relaxed crystal is itself among the listed phases, one built by analogy with a form of Cu₂CdO₄.", "No lower state came from starting with parallel or opposed spins.", "The band gap is indirect, from a point near k = (0.17, 0.1, 0.06) to Γ. At their nearest, the two edges' k-points lie 0.21 Å⁻¹ apart. The least direct gap lies at Γ. Here k is in the reciprocal axes of the conventional cell."]}, "run_times": {"relaxation_and_ground_state": ["The learned potential PET-MAD, first guess at the structure, which DFT may not use (14 atoms): 15 s on 4 vCPUs (AMD EPYC).", "r²SCAN single point, 4 runs (14 atoms): from 4 s (32 k-points, light settings) to 12 s (4×4×4 k-mesh, spin-polarised) on 4 vCPUs (AMD EPYC), summing to 31 s.", "r²SCAN relaxation (14 atoms, 4×4×4 k-mesh, 6 steps): 11 s on 4 vCPUs (AMD EPYC).", "r²SCAN single point with band energies, 3 runs (14 atoms, 4×4×4 k-mesh): from 7 s (bands at 23 k-points) to 10 s (bands at 63 k-points) on 4 vCPUs (AMD EPYC), summing to 24 s.", "Together these used 5.4 vCPU-minutes."]}}